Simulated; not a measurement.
{"formula": "Zn2GeSiN4", "space_group": "P2_1", "property": "relaxed structure and formation energy", "method": {"name": "r²SCAN", "program": "dft", "known_error": "On compounds other than oxides and halides in our tests, it missed measured formation enthalpies by 0.06 eV per atom and volumes by 1.6% on average. Its competing phases and elements may have used one too. Put on one zero, their energies agreed within 0.13 meV per atom in nine of ten, but about one magnetic run in fifty ended in another state."}, "notes": ["A learned potential took the relaxation's first steps, and DFT finished it. No distortion of lower symmetry was looked for, except any that an order of spins or orbitals brings, so the crystal may be unstable against one.", "The hull is built from a list of measured and predicted phases of these elements, in the same method. Most of those were relaxed by a learned potential and then loosely by DFT, which in a few left the potential's cell as it was.", "A label such as Zn1 counts that element's sites, in the structure's order.", "The formation energy is relative to hcp Zn, diamond Ge, diamond Si and N₂ molecules.", "Our list of phases has no other structure of this formula, so none was compared.", "The relaxed crystal is itself among the listed phases, one from the Materials Project.", "The gap in r²SCAN is typically 20 to 30% too narrow, by our tests."], "values": {"formation_energy_eV_per_atom": -0.646, "energy_above_hull_meV_per_atom": 6, "cohesive_energy_eV_per_atom": 4.48, "band_gap_eV": 3.18, "gap_is_direct": true, "least_direct_gap_eV": 3.18, "density_g_per_cm3": 5.53, "volume_Å3_per_atom": 10.79, "magnetic_order": "none", "dimensions_of_bonding": 3, "is_polar": true, "nearest_neighbours_Å": {"Si–N": 1.75, "Ge–N": 1.84, "Zn–N": 2.01}, "neighbours": {"Zn1 and Zn2": "4 N at 2.01 to 2.06 Å [ZnN₄ tetrahedron, angles 104 to 119°]", "Ge": "4 N (1 at 1.84, 1 at 1.85 and 2 at 1.86 Å) [GeN₄ tetrahedron]", "Si": "4 N (2 at 1.75 and 2 at 1.76 Å) [SiN₄ tetrahedron]", "N1": "2 Si at 1.75 and 1.76 Å (123° apart) and 2 Zn at 2.05 and 2.06 Å", "N2 and N3": "1 Si at 1.75 to 1.76 Å, 1 Ge at 1.86 Å and 2 Zn at 2.04 to 2.06 Å", "N4": "2 Ge at 1.84 and 1.85 Å and 2 Zn at 2.01 and 2.03 Å"}, "shortest_distances_of_other_pairs_Å": {"Zn–Si": 3.02, "Zn–Zn": 3.05, "Si–Si": 3.08, "Ge–Si": 3.09, "Zn–Ge": 3.11, "Ge–Ge": 3.14}, "lowest_mixture_of_other_formulas": [{"formula": "ZnGeN2", "space_group": "Pna2_1", "share_of_atoms": 0.5, "formation_energy_eV_per_atom": -0.336, "structure_is_from": "the Materials Project"}, {"formula": "ZnSiN2", "space_group": "Pna2_1", "share_of_atoms": 0.5, "formation_energy_eV_per_atom": -0.967, "structure_is_from": "the Materials Project"}], "energy_above_that_mixture_meV_per_atom": 6}, "structure": {"cell": {"a": 5.343, "b": 5.098, "c": 6.342, "beta": 90.25}, "sites": [["Zn", "2a", 0.0787, 0, 0.3721], ["Zn", "2a", 0.4106, 0.5009, 0.8788], ["Ge", "2a", 0.4245, 0.503, 0.3704], ["Si", "2a", 0.0742, -0.0011, 0.8786], ["N", "2a", 0.0573, 0.3423, 0.9035], ["N", "2a", 0.091, 0.4007, 0.3482], ["N", "2a", 0.3864, 0.8991, 0.8603], ["N", "2a", 0.4361, 0.8653, 0.3879]], "relaxed_in": "r²SCAN", "before_relaxation": {"source": "a calculated one from the Materials Project", "space_group": "P2_1", "cell": {"a": 5.401, "b": 5.153, "c": 6.406, "beta": 90.17}, "sites": [["Zn", "2a", 0.0786, 0, 0.3732], ["Zn", "2a", 0.4116, 0.5009, 0.8786], ["Ge", "2a", 0.4256, 0.5026, 0.3699], ["Si", "2a", 0.0724, 0.0002, 0.8792], ["N", "2a", 0.0576, 0.3429, 0.9035], ["N", "2a", 0.092, 0.4014, 0.3464], ["N", "2a", 0.3837, 0.8998, 0.8607], ["N", "2a", 0.4358, 0.8647, 0.3881]]}}, "notes_on_the_results": {"notes": ["Through its 4 N, each Zn shares corners with 4 Zn (Zn–N–Zn 96 to 103°), 4 Ge and 4 Si. Through its 4 N, Ge shares corners with 8 Zn, 2 Ge (Ge–N–Ge 116°) and 2 Si. Through its 4 N, Si shares corners with 8 Zn, 2 Ge and 2 Si (Si–N–Si 123°).", "No moments survive from a start with parallel spins.", "The band gap is direct, at Γ."]}, "run_times": {"relaxation_and_ground_state": ["The learned potential PET-MAD, first guess at the structure, which DFT may not use (16 atoms): 12 s on 4 vCPUs (Intel Xeon).", "r²SCAN single point, 2 runs (16 atoms): 34 s (54 k-points, spin-polarised) and 55 s (216 k-points) on 4 vCPUs (Intel Xeon).", "r²SCAN relaxation (16 atoms, 54 k-points, 4 steps): 13 s on 4 vCPUs (Intel Xeon 6975P-C).", "r²SCAN single point with band energies, 3 runs (16 atoms, 54 k-points): from 12 s (bands at 10 k-points) to 23 s (bands at 127 k-points) on 4 vCPUs, summing to 48 s.", "Together these used 11 vCPU-minutes."]}}